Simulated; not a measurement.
{"material": "amorphous SiO₂/largely crystalline HfO₂ with an oxide layer of Ga, at 3.6×10¹⁴ cations/cm²", "family": "thinner and thicker dipole layers between amorphous silica and largely crystalline hafnia", "design": {"dopant": "Ga", "codopant": null, "share": 50, "cations": 4}, "added_cations_1e14_per_cm2": {"Ga": 3.63}, "method": "Learned potentials made this structure. NEP89 quenched the two films, and PET-MAD relaxed them, and then, with every mass set to 25 u, melted the middle of the stack at 5000 K, held it at 3200 K for 4.5 ps, cooled it to 1400 K in 9 ps and then to 100 K, and relaxed it. r²SCAN at 500 eV (PAW, Γ point, dipole correction) then relaxed it for up to 12 steps, towards 0.12 eV/Å. Atoms tagged 0 stayed where the potentials put them, and those tagged 2 moved as one body. The undoped stacks' and crystalline oxides' values were calculated beforehand in the DFT code, with the same PAW files. A threshold shift is the vacuum step of a blank, which is the same stack with a layer of HfO₂, less this stack's. The blank's layer has as many cations as this one. What HSE06 adds to the blank is taken from a blank with eight. No cell was tested for whether bonds still join the silica to the hafnia.", "check_against_measurements": "At this dose the method failed its check. With La, Al and Y, mean shifts from the blank were 0.165 V off, where predicting no shift gives 0.166, though the three came out in the measured order. From the stack with no layer, which wasn't the check's zero, they were 0.05 V off. The measured values were interpolated or scaled from other doses, and the other elements and quantities are unchecked at this one. No measured shift was compared for Ga.", "limits": "There is no silicon channel, gate metal or fixed charge, and the layer was put at the interface by hand. The potentials have no explicit long-range electrostatics. PET-MAD's energies favour large dipoles more than r²SCAN's do, so it probably exaggerates differences between layers. The slab's free faces can set its gap. The melt's height is fixed by an assumed volume for each oxide, which the added thickness mostly repeats.", "note": "This is one small glass. Its step scatters from glass to glass by 0.6 to 1.2 V, depending on the layer, so only the mean of many is a prediction. A state's shares are as the DFT code divides it among the atoms, and another division would give other shares.", "zero_of_the_shifts": "The blank only adds HfO₂ to HfO₂, which should shift nothing, yet its vacuum step lies 0.21 ± 0.05 V from that of the stack with no layer, for an unknown cause. So the zero of these shifts is unsure by about that much, and those from the blank were mostly more negative than the measured ones.", "threshold_shift_of_all_cells_V": {"mean": 0.1, "standard_error": 0.074, "cells": 126, "mean_from_the_stack_with_no_layer": 0.311}, "r2SCAN": {"vacuum_step_hafnia_less_silica_eV": -1.84, "slab_gap_eV": 4.124, "highest_filled_state_shares": {"O": 0.95, "Si": 0.02, "Hf": 0.03, "Ga": 0.0}, "lowest_empty_state_shares": {"O": 0.52, "Si": 0.07, "Hf": 0.06, "Ga": 0.35}, "threshold_shift_V": 0.757, "largest_force_left_eV_per_angstrom": 0.482, "dopants": {"Ga": {"effective_coordination_number": 3.66, "oxygen_bond_angstrom": 1.84, "share_of_its_oxygens_on_Si": 0.6, "share_of_its_oxygens_on_Hf": 0.6}}, "Si_O_Si_bridges": 40, "oxygens_on_one_Si": 16, "O_O_bonds": 0}, "structure_from_the_learned_potentials": {"cell_angstrom": [10.5, 10.5, 28.0], "elements": "O O Si Si Si Si O Si O O O Si O O O O O O O O Si Si Si Si O O O O O O O Si O O O O O O Si O Si O O O Si Si Si Si O O Si Si Si O O O Si O O O O O O Si Si Si O O O O O O Hf O O O Hf O Hf O O Hf Hf O Hf O O O O Hf O Hf Hf O O O O O O O O O O O O O O O O Hf O O Hf Hf O Hf O O O O Hf Hf Hf O Hf Hf Hf Hf O O O O O O Hf O O O O Hf Hf O O Hf Ga O Ga O Ga O Ga O O O", "tags": "0100001111100111010100100100001000100110110110111110111110110001001100001121112222212221222111221122212121111112122221121212122112112221121121211111111111", "positions_angstrom": [[1.488, 1.186, 7.161], [3.417, 1.25, 10.342], [5.208, 3.607, 6.505], [2.001, 6.512, 8.726], [0.108, 1.765, 7.856], [2.524, 10.424, 6.935], [9.102, 2.621, 11.253], [9.565, 0.149, 14.134], [2.672, 2.37, 12.869], [3.617, 2.5, 16.606], [8.079, 0.89, 14.163], [10.142, 4.735, 8.155], [2.964, 9.984, 8.454], [10.497, 6.392, 12.971], [4.716, 9.542, 10.381], [9.459, 4.388, 14.648], [0.076, 7.246, 5.362], [4.904, 7.11, 11.325], [6.92, 10.474, 6.374], [7.043, 8.873, 11.094], [5.449, 0.636, 6.708], [6.545, 5.991, 6.647], [4.677, 7.629, 14.251], [3.738, 6.014, 6.37], [5.057, 3.62, 8.122], [6.811, 4.025, 10.215], [7.717, 6.801, 5.891], [5.443, 2.107, 6.028], [2.614, 6.814, 5.538], [1.752, 9.341, 6.003], [2.509, 7.025, 10.16], [5.653, 4.68, 9.185], [9.348, 0.839, 7.346], [1.266, 7.563, 7.73], [9.426, 8.09, 10.548], [9.539, 5.99, 7.335], [3.376, 6.123, 7.955], [5.226, 8.75, 13.098], [8.373, 4.024, 10.761], [9.103, 8.836, 6.476], [5.484, 8.612, 11.437], [0.253, 1.817, 9.413], [10.342, 3.314, 7.375], [9.005, 0.188, 10.561], [7.019, 1.297, 15.295], [9.23, 7.217, 6.291], [2.576, 1.122, 11.776], [7.319, 7.062, 15.306], [4.403, 5.032, 10.071], [9.202, 4.53, 9.465], [10.06, 1.38, 10.795], [4.172, 0.146, 9.333], [3.653, 6.146, 10.943], [7.485, 0.647, 16.81], [8.473, 4.922, 12.13], [4.26, 8.773, 15.378], [9.213, 5.487, 13.486], [7.96, 9.428, 8.571], [0.947, 0.972, 11.57], [6.812, 2.837, 15.669], [6.523, 4.466, 6.079], [3.907, 4.44, 5.942], [3.986, 0.092, 6.188], [8.357, 9.257, 10.162], [1.427, 7.761, 6.113], [8.323, 10.082, 7.144], [3.928, 10.225, 17.453], [1.971, 4.224, 14.588], [5.176, 6.732, 6.18], [1.083, 5.178, 8.766], [6.45, 5.825, 8.298], [5.37, 0.556, 8.327], [7.417, 1.97, 18.486], [3.802, 5.473, 16.651], [7.5, 4.341, 20.816], [5.594, 0.503, 15.146], [5.85, 9.501, 17.067], [9.176, 5.749, 19.003], [7.501, 8.122, 22.195], [0.505, 6.876, 20.614], [4.0, 4.347, 20.826], [5.751, 5.458, 21.099], [3.998, 8.125, 22.201], [7.502, 8.802, 18.259], [5.751, 0.214, 21.108], [0.5, 4.346, 20.825], [9.25, 1.576, 22.588], [5.709, 2.924, 18.136], [2.249, 1.581, 22.595], [4.0, 2.877, 22.219], [5.75, 1.578, 22.586], [0.53, 6.505, 18.481], [7.395, 6.801, 18.472], [2.242, 1.186, 19.005], [2.25, 9.274, 22.632], [2.25, 4.026, 22.638], [3.423, 6.685, 14.018], [9.998, 7.998, 17.822], [9.247, 4.022, 22.637], [0.503, 9.6, 20.816], [3.993, 1.628, 20.632], [7.63, 6.117, 16.594], [2.249, 6.831, 22.579], [4.726, 3.835, 14.229], [7.499, 1.624, 20.63], [9.047, 3.042, 17.848], [0.723, 2.648, 16.641], [5.791, 5.62, 19.01], [7.227, 8.623, 15.725], [5.029, 3.79, 16.118], [0.129, 1.382, 14.165], [3.988, 6.876, 20.615], [9.136, 9.62, 17.3], [0.502, 8.124, 22.2], [5.752, 9.269, 22.627], [2.25, 0.219, 21.113], [7.5, 9.596, 20.809], [5.329, 7.757, 17.785], [9.69, 9.785, 15.462], [3.998, 9.601, 20.816], [2.188, 9.321, 16.577], [0.5, 2.876, 22.22], [4.109, 1.508, 18.363], [9.251, 6.826, 22.567], [0.403, 1.63, 18.393], [9.25, 5.457, 21.099], [2.25, 5.464, 21.104], [3.941, 6.477, 18.457], [5.87, 0.437, 18.892], [5.753, 4.023, 22.638], [2.582, 0.368, 15.198], [2.377, 7.733, 17.927], [5.748, 6.829, 22.566], [0.502, 1.628, 20.633], [7.5, 2.874, 22.216], [2.249, 5.441, 19.061], [9.173, 0.566, 18.91], [9.249, 9.267, 22.625], [0.668, 10.411, 17.43], [2.16, 6.048, 15.482], [9.252, 0.213, 21.108], [5.846, 6.646, 14.748], [7.498, 6.87, 20.612], [1.724, 2.164, 14.938], [9.864, 4.022, 16.405], [0.548, 5.436, 16.762], [9.922, 7.962, 12.291], [9.756, 9.614, 12.925], [3.29, 4.118, 13.202], [3.274, 10.415, 12.594], [4.113, 10.35, 14.206], [8.308, 6.743, 14.071], [1.504, 7.914, 15.429], [2.829, 5.272, 11.97]]}, "structure_after_r2SCAN": {"cell_angstrom": [10.5, 10.5, 28.0], "elements": "O O Si Si Si Si O Si O O O Si O O O O O O O O Si Si Si Si O O O O O O O Si O O O O O O Si O Si O O O Si Si Si Si O O Si Si Si O O O Si O O O O O O Si Si Si O O O O O O Hf O O O Hf O Hf O O Hf Hf O Hf O O O O Hf O Hf Hf O O O O O O O O O O O O O O O O Hf O O Hf Hf O Hf O O O O Hf Hf Hf O Hf Hf Hf Hf O O O O O O Hf O O O O Hf Hf O O Hf Ga O Ga O Ga O Ga O O O", "tags": "0100001111100111010100100100001000100110110110111110111110110001001100001121112222212221222111221122212121111112122221121212122112112221121121211111111111", "positions_angstrom": [[1.488, 1.186, 7.161], [3.37, 1.24, 10.344], [5.208, 3.607, 6.505], [2.001, 6.512, 8.726], [0.108, 1.765, 7.856], [2.524, 10.424, 6.935], [9.07, 2.746, 11.29], [9.025, 0.662, 14.031], [2.567, 2.399, 12.834], [2.999, 2.919, 16.485], [7.551, 1.452, 14.066], [10.142, 4.735, 8.155], [2.964, 9.984, 8.454], [10.311, 6.785, 13.345], [4.701, 9.543, 10.351], [8.963, 4.698, 14.584], [0.076, 7.246, 5.362], [4.974, 7.108, 11.223], [6.92, 10.474, 6.374], [7.051, 8.916, 11.046], [5.449, 0.636, 6.708], [6.545, 5.991, 6.647], [4.397, 7.994, 14.09], [3.738, 6.014, 6.37], [5.057, 3.62, 8.122], [6.799, 4.069, 10.244], [7.717, 6.801, 5.891], [5.443, 2.107, 6.028], [2.614, 6.814, 5.538], [1.752, 9.341, 6.003], [2.537, 7.048, 10.136], [5.653, 4.68, 9.185], [9.348, 0.839, 7.346], [1.266, 7.563, 7.73], [9.468, 8.297, 10.712], [9.539, 5.99, 7.335], [3.376, 6.123, 7.955], [5.218, 8.859, 12.958], [8.36, 4.13, 10.743], [9.103, 8.836, 6.476], [5.498, 8.627, 11.378], [0.235, 1.902, 9.416], [10.342, 3.314, 7.375], [8.89, 0.363, 10.422], [6.501, 1.787, 15.239], [9.23, 7.217, 6.291], [2.455, 1.148, 11.735], [6.909, 7.398, 15.118], [4.383, 5.002, 10.072], [9.177, 4.565, 9.435], [9.984, 1.486, 10.772], [4.172, 0.146, 9.333], [3.688, 6.175, 10.915], [7.001, 0.984, 16.641], [8.522, 5.204, 11.991], [4.069, 9.168, 15.196], [8.906, 5.808, 13.445], [7.96, 9.428, 8.571], [0.822, 1.006, 11.578], [6.389, 3.23, 16.011], [6.523, 4.466, 6.079], [3.907, 4.44, 5.942], [3.986, 0.092, 6.188], [8.349, 9.364, 10.154], [1.427, 7.761, 6.113], [8.323, 10.082, 7.144], [3.384, 10.576, 17.274], [1.658, 4.455, 14.335], [5.176, 6.732, 6.18], [1.083, 5.178, 8.766], [6.45, 5.825, 8.298], [5.37, 0.556, 8.327], [6.795, 2.487, 18.158], [3.174, 5.945, 16.376], [6.924, 4.88, 20.596], [5.061, 1.052, 15.077], [5.353, 9.889, 16.849], [8.672, 6.388, 18.759], [6.925, 8.661, 21.975], [-0.071, 7.414, 20.394], [3.424, 4.886, 20.606], [5.175, 5.996, 20.88], [3.422, 8.664, 21.981], [7.102, 9.161, 18.066], [5.175, 0.752, 20.888], [-0.076, 4.885, 20.606], [8.674, 2.115, 22.368], [4.998, 3.4, 18.096], [1.673, 2.12, 22.375], [3.424, 3.416, 21.999], [5.174, 2.117, 22.366], [0.055, 7.037, 18.246], [6.778, 7.217, 18.27], [1.65, 1.524, 18.817], [1.674, 9.812, 22.412], [1.674, 4.564, 22.419], [3.014, 7.256, 13.762], [10.022, 8.79, 17.57], [8.671, 4.56, 22.417], [-0.073, 10.139, 20.596], [3.417, 2.167, 20.412], [7.34, 6.519, 16.426], [1.673, 7.37, 22.359], [4.52, 4.032, 14.269], [6.923, 2.162, 20.41], [8.545, 3.578, 17.777], [0.246, 3.283, 16.564], [5.186, 6.027, 18.777], [6.772, 8.95, 15.539], [4.408, 4.276, 16.159], [-0.379, 1.853, 14.065], [3.412, 7.415, 20.395], [8.637, 10.129, 17.162], [-0.074, 8.662, 21.98], [5.176, 9.808, 22.407], [1.674, 0.758, 20.893], [6.924, 10.135, 20.589], [4.882, 8.159, 17.613], [9.108, 10.21, 15.299], [3.423, 10.139, 20.596], [1.46, 9.807, 16.718], [-0.076, 3.415, 22.0], [3.516, 1.882, 18.2], [8.676, 7.365, 22.348], [-0.216, 2.251, 18.288], [8.674, 5.996, 20.88], [1.674, 6.002, 20.884], [3.362, 6.93, 18.185], [5.342, 0.897, 18.647], [5.177, 4.562, 22.418], [2.005, 0.701, 15.171], [1.942, 8.363, 18.077], [5.172, 7.368, 22.346], [-0.074, 2.167, 20.413], [6.924, 3.413, 21.996], [1.681, 5.901, 18.825], [8.58, 1.117, 18.731], [8.673, 9.805, 22.405], [0.005, 11.208, 17.126], [1.502, 6.543, 14.85], [8.676, 0.752, 20.889], [5.417, 6.874, 14.693], [6.923, 7.408, 20.392], [1.209, 2.563, 14.954], [9.353, 4.598, 16.367], [0.03, 6.05, 16.461], [9.636, 8.365, 12.509], [9.24, 10.071, 12.852], [3.128, 4.122, 13.144], [3.039, 10.418, 12.607], [3.555, 10.76, 14.29], [7.903, 7.09, 13.825], [1.192, 8.383, 15.405], [2.826, 5.379, 11.98]]}, "run_times": ["melt and quench of 2 cells with the learned potential PET-MAD, 64 runs (154 atoms): 1,950 to 4,652 s each on 4 vCPUs (AMD EPYC, Intel Xeon).", "r²SCAN relaxation, 128 runs (154 atoms): 86 to 663 s each on 16 vCPUs (AMD EPYC, Intel Xeon).", "HSE06 single point, 4 runs (154 atoms): 330 to 685 s each on 16 vCPUs (AMD EPYC, Intel Xeon)."]}